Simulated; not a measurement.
{"formula": "Mg2ZnCrN4", "space_group": "I-42m", "property": "elastic stiffness", "method": {"name": "r²SCAN, from the stresses under strains of about 1% with the atoms relaxed, at 0 K", "program": "dft", "known_error": "In our tests of r²SCAN on semiconductors and insulators without moments, the bulk modulus was typically 6% from the measured one (167 crystals), and the shear modulus 4%, mostly too high (57)."}, "notes": ["The constants are the independent ones, in Voigt's notation, with x along a and y in the plane of a and b.", "The first three moduli are a polycrystal's, as Hill's means of Reuss's and Voigt's bounds, and they give the sound speeds and the Debye temperature. The hydrostatic bulk modulus is a single crystal's, in the limit of zero pressure. The minimum conductivity is Cahill's estimate of what vibrations alone would carry in the same solid fully disordered, at high temperature, and isn't the crystal's.", "An elastically stable crystal can still have unstable vibrations."], "structure": {"cell": {"a": 4.562, "c": 9.011}, "sites": [["Mg", "4d", 0, 0.5, 0.25], ["Zn", "2a", 0, 0, 0], ["Cr", "2b", 0, 0, 0.5], ["N", "8i", 0.221, 0.221, 0.3895]], "relaxed_in": "r²SCAN", "starting_structure": "a calculated one from the Alexandria database"}, "values": {"bulk_modulus_GPa": 146, "shear_modulus_GPa": 67.0, "young_modulus_GPa": 174, "poisson_ratio": 0.3, "elastically_stable": true, "elastic_constants_GPa": {"C11": 212, "C12": 112, "C13": 116, "C33": 209, "C44": 80.5, "C66": 89.9}, "density_g_per_cm3": 3.93, "hydrostatic_bulk_modulus_GPa": 146, "bulk_modulus_bounds_GPa": [146, 146], "shear_modulus_bounds_GPa": [64.5, 69.5], "universal_anisotropy_index": 0.39, "bulk_over_shear_modulus": 2.19, "young_moduli_along_x_y_z_GPa": [132, 132, 127], "linear_compressibilities_along_x_y_z_per_TPa": [2.29, 2.29, 2.25], "longitudinal_sound_speed_km_per_s": 7.74, "transverse_sound_speed_km_per_s": 4.13, "mean_sound_speed_km_per_s": 4.61, "debye_temperature_K": 604, "minimum_lattice_thermal_conductivity_W_per_m_K": 1.7}, "ground_state": {"method": "r²SCAN", "program": "dft", "energy_above_hull_meV_per_atom": 37, "magnetic_order": "none"}, "notes_on_the_results": {"notes": ["The remaining notes are on the crystal's structure and ground state.", "At its size, the gap in r²SCAN is typically 20 to 40% too narrow, by our tests, and can be under half the real one."]}, "run_times": {"this_property": ["r²SCAN relaxation in a fixed cell for the elastic constants, 2 runs (8 atoms, 200 k-points): 14 s (6 steps) and 17 s (5 steps) on 16 vCPUs (Intel Xeon).", "r²SCAN relaxation in a fixed cell for the elastic constants, 2 runs (8 atoms, 200 k-points, 6 steps): 23 to 24 s each on 4 vCPUs (Intel Xeon).", "Together these used 11 vCPU-minutes."]}}